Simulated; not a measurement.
{"formula": "Li3YBi2Se6", "space_group": "C2/m", "property": "electric field gradients and quadrupole couplings", "method": {"name": "r²SCAN", "program": "dft", "known_error": "In our tests on 74 crystals, 83 quadrupole couplings of various elements lay typically 10% from the measured ones, and within 25% four times in five, though small ones can be far off."}, "notes": ["The gradients are for atoms at rest. Vzz is the tensor's principal value of largest size. A coupling is the size of eQVzz/h, for the isotope's tabulated quadrupole moment Q (Stone, IAEA, INDC(NDS)-0833, 2021, and for Bi arXiv:2503.19488). A site's number counts its element's sites in the structure's order. The gradients are calculated with harder PAW data than usual, which can change the gradients at elements other than Bi by about a tenth.", "Spin–orbit coupling is left out, which can move the gradients at and beside Bi. In our tests it moved some heavy elements' by next to nothing, and Bi's in Bi₂Se₃ by over half.", "The remaining notes are on the crystal's structure and ground state.", "Without spin–orbit coupling, the gap in r²SCAN of a compound of Pb, Bi or Po can be far wider than the real one, as it is in PbTe and Bi₂Te₃.", "With spin–orbit coupling a gap in r²SCAN is usually too narrow, so it needn't be nearer the real one than the gap without."], "structure": {"cell": {"a": 7.114, "b": 12.345, "c": 6.974, "beta": 109.79}, "sites": [["Li", "2a", 0, 0, 0], ["Li", "4g", 0, 0.3211, 0], ["Y", "2d", 0, 0.5, 0.5], ["Bi", "4h", 0, 0.1652, 0.5], ["Se", "4i", 0.2579, 0, 0.7581], ["Se", "8j", 0.2492, 0.3366, 0.7582]], "relaxed_in": "r²SCAN", "starting_structure": "a calculated one from the Alexandria database"}, "values": {"sites": {"Li1": {"Vzz_1e21_V_per_m2": 0.014, "asymmetry": 0.4, "isotope": "7Li", "quadrupole_coupling_size_MHz": 0.014, "highest_NQR_line_MHz": 0.007}, "Li2": {"Vzz_1e21_V_per_m2": 0.012, "asymmetry": 0.31, "isotope": "7Li", "quadrupole_coupling_size_MHz": 0.011, "highest_NQR_line_MHz": 0.006}, "Y": {"Vzz_1e21_V_per_m2": -0.24, "asymmetry": 0.24}, "Bi": {"Vzz_1e21_V_per_m2": 1.11, "asymmetry": 0.27, "Vzz_axis": "towards a neighbouring Se", "isotope": "209Bi", "quadrupole_coupling_size_MHz": 11.3, "highest_NQR_line_MHz": 1.87}, "Se1": {"Vzz_1e21_V_per_m2": -13.4, "asymmetry": 0.17}, "Se2": {"Vzz_1e21_V_per_m2": -12.2, "asymmetry": 0.16}}}, "ground_state": {"method": "r²SCAN", "program": "dft", "energy_above_hull_meV_per_atom": 4, "magnetic_order": "none"}, "notes_on_the_results": {"notes": ["By Löwdin's projections, Bi's p orbital along the axis of Vzz holds 0.74 electrons, and the two across it 0.75 each on average. These counts move charge from anions to cations, so they compare only between sites with like neighbours, and to about 0.03 electron. In our tests an imbalance of under 0.2 electron followed the gradient poorly."]}, "run_times": {"this_property": ["r²SCAN single point with electric field gradients (12 atoms, 135 k-points, 800 eV cutoff): 81 s on 4 vCPUs (Intel Xeon).", "r²SCAN single point (12 atoms, 135 k-points): 57 s on 4 vCPUs (Intel Xeon).", "Together these used 9.2 vCPU-minutes."]}}